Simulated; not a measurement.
{"material": "amorphous La₂O₃", "defect": "Ni in place of La", "method": "These results are calculated by density functional theory, in the hybrid HSE06 unless a key names another functional. The film is modelled by 6 periodic cells, with no surface, which were chosen from 9 for a low energy and a wide gap. First the learned potential PET-MAD-S 1.6 quenched them from the melt at about 400 K/ps, with springs to keep hot anions from pairing. r²SCAN then aged each by keeping whichever of over 100 local disturbances lowered it, and r²SCAN+rVV10 relaxed it to zero stress. Plain r²SCAN then relaxed its atoms once more. Each site is a random La atom of a cell. The film only relaxes about the defect, and isn't melted or annealed with it, so an impurity that was there during growth may be bonded otherwise. Our plane-wave PAW DFT code relaxed each charge at fixed volume and spin, first in r²SCAN (500 eV) from distorted starts and from the neighbouring charges' structures, and then in HSE06 (450 eV) from the best of those, and at some sites also from the bond that two holes make in the cell with nothing added, at Γ. Spin–orbit coupling and zero-point motion are left out. Charged cells have Kumagai and Oba's correction, and vertical levels that of Gake et al., both in our own code, with the film's dielectric constants from perturbation theory in r²SCAN, at Γ in one to three of its cells. A carrier that is trapped away from the defect gets a point charge of its own, even in a neutral cell. Where such a neutral has one pair and no spin, the defect's point charge is shifted by the dipole of the ions' moves. With a distant carrier the correction is rough, and can be off by more than the error stated below.", "known_error": "In our tests, mostly on vacancies, H and main-group guests in oxides and nitrides, a site's thermodynamic level in HSE06 moved by 0.05 eV in VASP at the same structures (root mean square), by 0.2 in a cell four times as large, and by 0.2 with 60% more starts, which moved a mean of six sites by 0.1. Most hardly moved, and a few by 1 eV or more. Those starts moved HSE06's vertical levels by 0.4 eV, and formation energies in both HSE06 and r²SCAN by 0.2, apart from two sites in Si₃N₄. Where we compared them, HSE06's gaps of such cells lay from about 1.5 eV under measured ones (SiO₂ and AlN) to about 1 over (Nb₂O₅), so whether a level near an edge is in a real film's gap isn't settled.", "check_against_measurements": "In HSE06, eleven vertical levels in amorphous oxides were 0.9 eV from measured absorption, photoemission and detrapping energies (root mean square), which misses our bar of 0.6, though an absorption also has the attraction that these leave out. The error in a change was 1.2 eV, against 2.1 for predicting none. HSE06's thermodynamic levels in two silicate glasses failed against redox potentials in melts: under 80% of pairs were in order, and changes were worse than predicting none. A melt compensates each charge and these cells don't, and the errors follow the defect's charge, by about 1 eV for each unit.", "definitions": "A level is the Fermi level at which two relaxed charges are equal in energy, whatever barrier lies between them. A vertical level keeps the atoms of its first charge, and has no attraction between electron and hole. Each method's edges are its own highest filled and lowest empty levels of the same cell with nothing added. They can be tail states, and they and the film's own traps can lie on the miscoordinated atoms that a fast quench leaves. U is the level at which a charge gains an electron less that at which it loses one. It is given only at sites where every carrier is on or beside the defect, and the spin on the Ni changes in both steps with no bond between anions made or broken, so its mean needn't be the difference of the mean levels. A carrier counts as spread if under about half of it lies in a sphere of 15 atoms' volume. So small a cell can't hold a shallow, hydrogen-like state. A state with no unpaired electron is spin-restricted. Each method has its own state of each charge, which is the lowest that it found before any correction, except that one with a spread carrier has to be 0.7 eV lower to count, and one with a carrier trapped elsewhere 0.5 eV. Charges that weren't tried can be lower, as the film itself can trap further carriers. A bond is any contact within 0.45 Å of the covalent radii's sum that no third atom bridges at over 80°. But two cations, or two anions, that have two N or O neighbours in common count as bonded only if they share a filled orbital near the gap. Formation energies have the Fermi level at the method's own valence edge, and exchange atoms with fcc Ni and double hcp La. They leave out what the glass itself gained, where undoing the defect shows a gain. If the Ni held all the change, its formal valence would be the charge plus 3. An atom's spin or share is that in its Voronoi cell. Where a state lists contacts between the film's cations, two that have an N or O neighbour in common appear only if they share a filled orbital near the gap. A real bond can be missing from that list.", "charges_tried": ["+1", "0", "−1", "−2"], "site": "5 of 6", "place_angstrom": [2.88, 1.97, 9.9], "bonds_of_the_La_that_was_there_in_r2scan": "O at 2.34, O at 2.39, O at 2.47, O at 2.47, O at 2.53, O at 2.62, O at 3.06 Å", "the_host_cells_atoms_by_number_of_bonds_in_r2scan": {"La": {"5": 8, "6": 17, "7": 15, "8": 2}, "O": {"3": 3, "4": 47, "5": 12, "6": 1}}, "structure_before_relaxing_made_from_the_r2scan_host": {"lattice_angstrom": [[12.421, 0.421, 0.186], [0.425, 12.312, 0.241], [0.185, 0.238, 12.143]], "positions_angstrom": {"La1": [4.16, 7.69, 5.84], "La2": [9.65, 11.9, 9.86], "La3": [10.95, 7.91, 4.19], "La4": [7.41, 8.99, 4.88], "La5": [1.46, 9.87, 4.12], "La6": [0.98, 8.54, 7.6], "La7": [1.62, 6.64, 2.17], "La8": [3.49, 9.17, 10.96], "La9": [10.35, 8.55, 9.67], "La10": [2.48, 11.75, 0.96], "La11": [3.89, 10.97, 7.68], "La12": [0.43, 1.17, 6.45], "La13": [11.09, 0.85, 3.43], "La14": [5.96, 11.67, 10.76], "La15": [8.38, 11.49, 2.75], "La16": [4.83, 6.02, 12.04], "La17": [8.47, 5.75, 6.68], "La18": [6.52, 2.39, 9.13], "La19": [6.88, 8.6, 8.55], "La20": [10.77, 6.17, 0.32], "La21": [4.8, 8.68, 2.32], "La22": [4.47, 5.54, 8.35], "La23": [11.04, 4.44, 4.1], "La24": [4.81, 12.5, 3.65], "La25": [1.34, 4.95, 6.2], "La26": [11.62, 10.38, 1.04], "La27": [1.58, 5.58, 10.2], "La28": [1.01, 11.6, 9.94], "La29": [7.2, 2.44, 3.92], "La30": [7.65, 8.65, 12.23], "La31": [7.83, 6.08, 2.73], "La32": [10.48, 10.85, 6.29], "La33": [9.29, 2.31, 6.63], "La34": [1.57, 3.12, 1.08], "La35": [8.09, 5.39, 10.48], "La36": [11.13, 4.41, 8.86], "La37": [4.08, 2.4, 6.28], "La38": [5.24, 2.47, 0.69], "La39": [7.07, 12.0, 6.69], "La40": [11.02, 2.14, 12.18], "La41": [4.62, 4.96, 3.65], "O42": [3.0, 7.71, 3.79], "O43": [6.21, 4.19, 10.94], "O44": [0.93, 1.55, 11.61], "O45": [8.65, 6.51, 12.48], "O46": [6.22, 6.57, 7.38], "O47": [10.91, 5.13, 6.61], "O48": [0.17, 11.58, 5.33], "O49": [8.94, 6.93, 8.77], "O50": [10.26, 6.12, 2.58], "O51": [5.58, 9.43, 6.55], "O52": [8.47, 3.92, 8.38], "O53": [4.4, 3.28, 8.46], "O54": [2.92, 3.92, 11.28], "O55": [3.86, 4.99, 5.91], "O56": [12.84, 6.0, 4.26], "O57": [6.54, 7.21, 10.6], "O58": [2.16, 9.82, 9.03], "O59": [6.74, 2.1, 6.32], "O60": [6.37, 0.97, 2.03], "O61": [1.81, 2.81, 5.64], "O62": [5.86, 7.16, 4.21], "O63": [1.36, 10.24, 11.85], "O64": [5.23, 9.75, 0.22], "O65": [5.13, 9.86, 9.39], "O66": [8.86, 0.67, 4.42], "O67": [4.46, 12.48, 5.9], "O68": [12.52, 8.84, 2.68], "O69": [11.47, 10.37, 8.65], "O70": [3.43, 11.86, 10.85], "O71": [0.65, 5.27, 0.39], "O72": [5.96, 6.87, 1.39], "O73": [3.56, 6.82, 10.21], "O74": [2.58, 9.47, 6.21], "O75": [9.76, 10.01, 4.17], "O76": [1.96, 0.55, 8.1], "O77": [4.83, 2.62, 4.08], "O78": [1.05, 4.01, 8.54], "O79": [11.15, 2.11, 8.19], "O80": [6.52, 4.14, 2.39], "O81": [6.75, 11.35, 4.43], "O82": [8.04, 13.15, 10.68], "O83": [10.39, 4.28, 11.19], "O84": [0.61, 11.32, 2.32], "O85": [4.95, 1.61, 10.93], "O86": [12.11, 9.07, 5.85], "O87": [11.63, 2.87, 2.13], "O88": [8.2, 9.97, 10.22], "O89": [8.64, 4.17, 4.69], "O90": [7.45, 9.22, 2.36], "O91": [10.29, 12.47, 1.75], "O92": [10.29, 8.6, -0.15], "O93": [3.28, 4.7, 1.86], "O94": [2.38, 6.64, 7.57], "O95": [11.16, 2.42, 5.19], "O96": [3.21, 1.4, 1.52], "O97": [11.44, 12.35, 11.29], "O98": [5.79, 12.6, 8.54], "O99": [9.22, 12.53, 7.67], "O100": [3.27, 7.61, 0.82], "O101": [3.46, 10.71, 2.91], "O102": [8.82, 7.14, 4.86], "O103": [11.84, 6.82, 9.96], "O104": [8.43, 9.8, 6.94], "Ni105": [2.88, 1.97, 9.9]}}, "gap_in_hse06_ev": 4.7, "gap_in_r2scan_ev": 3.69, "levels": [{"charges": "+1/0", "above_valence_edge_in_hse06_ev": 0.92, "below_conduction_edge_in_hse06_ev": 3.77, "above_valence_edge_in_r2scan_ev": 0.22, "notes_on_hse06": ["Here a carrier lies mainly on the film's atoms beyond the defect's first neighbours at charge +1, in a trap that the film has anyway or that the defect made."]}, {"charges": "0/−1", "above_valence_edge_in_hse06_ev": 1.67, "below_conduction_edge_in_hse06_ev": 3.02, "above_valence_edge_in_r2scan_ev": 1.4}, {"charges": "−1/−2", "above_valence_edge_in_hse06_ev": 3.63, "below_conduction_edge_in_hse06_ev": 1.06, "above_valence_edge_in_r2scan_ev": 2.82}], "vertical_levels": [{"from_charge": "0", "to_charge": "−1", "above_valence_edge_in_hse06_ev": 3.16, "below_conduction_edge_in_hse06_ev": 1.54}, {"from_charge": "−1", "to_charge": "0", "above_valence_edge_in_hse06_ev": 0.36, "below_conduction_edge_in_hse06_ev": 4.33}, {"from_charge": "−2", "to_charge": "−1", "above_valence_edge_in_hse06_ev": 2.18, "below_conduction_edge_in_hse06_ev": 2.52}], "u_by_charge_in_hse06_ev": {"−1": 1.96}, "states_in_hse06": [{"charge": "+1", "unpaired_electrons": 2, "carriers": "some trapped elsewhere in the film", "lowest_of_the_charges_tried_at_fermi_levels": "below 0.92 eV", "formation_energy_in_r2scan_ev": 7.06, "correction_included_in_hse06_ev": -0.08, "bonds_of_the_added_Ni": "O at 1.83, O at 1.85, O at 1.91, O at 1.99, O at 2.10 Å", "atoms_with_most_spin": [{"atom": "Ni105", "spin": 0.97}, {"atom": "O56", "spin": 0.49, "from_the_added_atom_angstrom": 7.7, "bonds": "La at 2.42, La at 2.45, La at 2.50, La at 2.65 Å"}, {"atom": "O93", "spin": 0.48, "from_the_added_atom_angstrom": 7.1, "bonds": "La at 2.42, La at 2.46, La at 2.50 Å"}, {"atom": "O98", "spin": 0.13, "from_the_added_atom_angstrom": 2.1, "bonds": "Ni at 2.10, La at 2.42, La at 2.44, La at 2.57, La at 2.68, La at 3.07 Å"}], "other_minima": [{"uncorrected_energy_over_this_in_hse06_ev": 0.25, "unpaired_electrons": 4}, {"uncorrected_energy_over_this_in_hse06_ev": 0.28, "unpaired_electrons": 2}, {"uncorrected_energy_over_this_in_hse06_ev": 0.51, "unpaired_electrons": 0, "carriers": "on or beside the defect"}, {"uncorrected_energy_over_this_in_hse06_ev": 0.68, "unpaired_electrons": 2, "carriers": "on or beside the defect"}, {"uncorrected_energy_over_this_in_hse06_ev": 0.77, "unpaired_electrons": 4, "carriers": "on or beside the defect"}, {"uncorrected_energy_over_this_in_hse06_ev": 0.84, "unpaired_electrons": 2, "carriers": "on or beside the defect"}, {"uncorrected_energy_over_this_in_hse06_ev": 0.95, "unpaired_electrons": 0, "carriers": "on or beside the defect"}], "unpaired_electrons_tried_in_either_method": [0, 2, 4], "starts": {"HSE06": 8, "r²SCAN": 34}, "largest_force_ev_per_angstrom": 0.028, "relaxed_positions_of_atoms_that_moved_over_0.15_angstrom": {"La8": [3.29, 9.18, 10.86], "La10": [2.65, 11.75, 0.96], "La16": [5.07, 6.17, 11.95], "La20": [10.77, 6.13, 0.51], "La22": [4.43, 5.44, 8.22], "La26": [11.75, 10.5, 0.95], "La27": [1.5, 5.73, 10.08], "La28": [1.21, 12.17, 10.01], "La30": [7.95, 8.63, 12.29], "La31": [7.68, 6.06, 2.84], "La34": [1.5, 3.05, 1.25], "La36": [11.12, 4.14, 8.76], "La37": [3.93, 2.3, 6.42], "La41": [4.21, 4.65, 3.52], "O44": [0.81, 1.58, 11.77], "O45": [8.7, 6.38, 12.56], "O46": [6.27, 6.48, 7.51], "O47": [10.82, 4.96, 6.58], "O49": [9.15, 6.83, 8.77], "O53": [4.26, 3.1, 8.64], "O54": [3.89, 4.48, 13.27], "O56": [12.64, 6.26, 4.37], "O57": [6.8, 7.29, 10.62], "O58": [2.04, 10.2, 8.93], "O62": [5.84, 7.36, 4.12], "O63": [1.5, 10.49, 11.76], "O64": [4.49, 10.16, 0.24], "O66": [8.91, 0.82, 4.4], "O68": [12.46, 8.8, 2.54], "O69": [11.19, 10.3, 8.52], "O70": [3.52, 12.2, 10.58], "O71": [0.73, 5.12, 0.24], "O72": [6.1, 7.1, 1.32], "O73": [3.63, 6.63, 10.11], "O76": [2.37, 0.94, 8.07], "O77": [4.69, 2.56, 4.15], "O78": [0.85, 4.38, 8.4], "O79": [11.36, 1.89, 8.25], "O80": [6.36, 4.22, 2.58], "O81": [6.81, 11.46, 4.55], "O83": [10.51, 4.44, 11.1], "O85": [4.85, 1.62, 10.81], "O90": [7.26, 9.61, 2.13], "O92": [10.25, 8.47, -0.06], "O93": [1.73, 4.54, 3.2], "O94": [2.45, 6.74, 7.45], "O98": [5.65, 12.67, 8.65], "O103": [12.51, 7.76, 9.75], "Ni105": [3.67, 1.35, 9.4]}}, {"charge": "0", "unpaired_electrons": 1, "carriers": "on or beside the defect", "lowest_of_the_charges_tried_at_fermi_levels": "above 0.92 eV and below 1.67 eV", "formation_energy_in_r2scan_ev": 7.29, "bonds_of_the_added_Ni": "O at 1.83, O at 1.84, O at 1.90, O at 1.99, O at 2.11 Å", "atoms_with_most_spin": [{"atom": "Ni105", "spin": 0.97}, {"atom": "O98", "spin": 0.13, "from_the_added_atom_angstrom": 2.1, "bonds": "Ni at 2.11, La at 2.41, La at 2.44, La at 2.58, La at 2.66, La at 3.10 Å"}], "other_minima": [{"uncorrected_energy_over_this_in_hse06_ev": 0.04, "unpaired_electrons": 3}, {"uncorrected_energy_over_this_in_hse06_ev": 0.61, "unpaired_electrons": 1}, {"uncorrected_energy_over_this_in_hse06_ev": 0.72, "unpaired_electrons": 3, "carriers": "some trapped elsewhere in the film"}], "unpaired_electrons_tried_in_either_method": [1, 3], "starts": {"HSE06": 6, "r²SCAN": 27}, "largest_force_ev_per_angstrom": 0.044, "relaxed_positions_of_atoms_that_moved_over_0.15_angstrom": {"La8": [3.28, 9.16, 10.86], "La10": [2.66, 11.75, 0.94], "La16": [5.06, 6.16, 11.92], "La20": [10.78, 6.14, 0.5], "La22": [4.39, 5.43, 8.2], "La25": [1.38, 5.02, 6.06], "La26": [11.76, 10.5, 0.95], "La27": [1.47, 5.72, 10.07], "La28": [1.19, 12.15, 9.99], "La30": [7.93, 8.62, 12.29], "La31": [7.69, 6.04, 2.82], "La34": [1.61, 3.08, 1.27], "La36": [11.12, 4.09, 8.77], "La37": [3.94, 2.31, 6.37], "La41": [4.22, 4.64, 3.47], "O44": [0.83, 1.52, 11.71], "O47": [10.61, 4.75, 6.64], "O49": [9.11, 6.86, 8.73], "O53": [4.24, 3.08, 8.61], "O54": [3.99, 4.4, 13.1], "O56": [12.38, 6.29, 4.63], "O57": [6.8, 7.3, 10.6], "O58": [2.03, 10.18, 8.93], "O62": [5.84, 7.37, 4.11], "O63": [1.49, 10.47, 11.75], "O64": [4.48, 10.13, 0.23], "O66": [8.92, 0.84, 4.42], "O69": [11.18, 10.32, 8.53], "O70": [3.51, 12.17, 10.55], "O71": [0.73, 5.14, 0.24], "O72": [6.08, 7.08, 1.31], "O73": [3.59, 6.63, 10.1], "O75": [9.6, 10.07, 4.2], "O76": [2.36, 0.93, 8.05], "O77": [4.71, 2.54, 4.12], "O78": [0.82, 4.41, 8.35], "O79": [11.38, 1.84, 8.29], "O80": [6.4, 4.18, 2.48], "O81": [6.82, 11.45, 4.54], "O83": [10.53, 4.44, 11.11], "O85": [4.84, 1.6, 10.77], "O90": [7.27, 9.6, 2.12], "O93": [1.98, 4.5, 3.06], "O94": [2.46, 6.75, 7.42], "O98": [5.65, 12.64, 8.63], "O103": [12.49, 7.75, 9.75], "Ni105": [3.66, 1.33, 9.38]}}, {"charge": "−1", "unpaired_electrons": 2, "carriers": "on or beside the defect", "lowest_of_the_charges_tried_at_fermi_levels": "above 1.67 eV and below 3.63 eV", "formation_energy_in_r2scan_ev": 8.69, "correction_included_in_hse06_ev": 0.19, "bonds_of_the_added_Ni": "O at 1.95, O at 1.99, O at 2.02, O at 2.04 Å", "atoms_with_most_spin": [{"atom": "Ni105", "spin": 1.75}], "other_minima": [{"uncorrected_energy_over_this_in_hse06_ev": 0.1, "unpaired_electrons": 2}, {"uncorrected_energy_over_this_in_hse06_ev": 0.35, "unpaired_electrons": 2}], "unpaired_electrons_tried_in_either_method": [0, 2], "starts": {"HSE06": 4, "r²SCAN": 25}, "largest_force_ev_per_angstrom": 0.038, "relaxed_positions_of_atoms_that_moved_over_0.15_angstrom": {"La2": [9.61, 12.04, 9.69], "La8": [3.34, 9.11, 10.89], "La10": [2.7, 11.62, 1.08], "La11": [3.78, 10.86, 7.56], "La12": [0.37, 1.09, 6.32], "La13": [11.12, 0.86, 3.26], "La14": [5.86, 11.71, 10.93], "La18": [6.81, 2.51, 9.27], "La22": [4.59, 5.38, 8.5], "La24": [4.86, 12.48, 3.86], "La26": [11.78, 10.44, 0.87], "La28": [1.34, 12.22, 10.04], "La30": [7.86, 8.66, 12.35], "La34": [1.35, 2.91, 0.77], "La35": [8.13, 5.59, 10.4], "La36": [11.08, 4.25, 8.77], "La37": [3.81, 2.39, 6.46], "La38": [4.99, 2.54, 0.96], "La39": [7.15, 12.05, 6.82], "La40": [10.6, 1.99, 11.92], "La41": [4.47, 4.9, 3.74], "O42": [3.05, 7.45, 3.78], "O43": [6.1, 4.57, 10.52], "O44": [0.49, 1.61, 11.49], "O46": [6.24, 6.57, 7.58], "O48": [0.12, 11.51, 5.2], "O49": [8.99, 7.07, 8.76], "O52": [8.56, 4.05, 8.29], "O53": [4.5, 3.05, 8.59], "O54": [3.01, 3.73, 11.16], "O55": [3.84, 4.9, 6.05], "O57": [6.65, 7.49, 10.69], "O58": [2.11, 10.05, 9.04], "O59": [6.89, 2.08, 6.4], "O60": [6.22, 0.99, 2.15], "O61": [1.67, 2.87, 5.65], "O63": [1.6, 10.48, 11.79], "O64": [4.52, 10.11, 0.36], "O65": [5.05, 10.07, 9.46], "O66": [8.82, 0.86, 4.08], "O67": [4.8, 12.5, 6.18], "O69": [11.22, 10.24, 8.48], "O70": [3.58, 12.59, 10.88], "O76": [2.06, 0.53, 7.73], "O77": [4.71, 2.59, 4.22], "O78": [0.87, 4.31, 8.37], "O80": [6.36, 4.15, 2.43], "O82": [9.19, 14.05, 10.73], "O83": [10.45, 4.69, 11.0], "O85": [5.47, 1.71, 11.11], "O88": [8.28, 10.08, 10.43], "O90": [7.19, 9.47, 2.3], "O91": [10.33, 12.3, 1.6], "O92": [10.26, 8.53, 0.03], "O97": [11.51, 12.22, 11.08], "O98": [7.08, 12.51, 9.12], "O99": [9.48, 12.52, 7.4], "O101": [3.49, 10.67, 3.17], "O103": [12.42, 7.61, 9.8], "Ni105": [3.7, 2.15, 10.24]}}, {"charge": "−2", "unpaired_electrons": 1, "carriers": "on or beside the defect", "lowest_of_the_charges_tried_at_fermi_levels": "above 3.63 eV", "formation_energy_in_r2scan_ev": 11.51, "correction_included_in_hse06_ev": 0.51, "bonds_of_the_added_Ni": "O at 1.92, O at 1.98, O at 2.08 Å", "atoms_with_most_spin": [{"atom": "Ni105", "spin": 0.95}], "unpaired_electrons_tried_in_either_method": [1, 3], "starts": {"HSE06": 2, "r²SCAN": 19}, "largest_force_ev_per_angstrom": 0.019, "relaxed_positions_of_atoms_that_moved_over_0.15_angstrom": {"La2": [9.58, 11.92, 9.72], "La8": [3.32, 9.09, 10.91], "La10": [2.69, 11.64, 1.06], "La13": [11.13, 0.87, 3.29], "La14": [5.86, 11.58, 10.92], "La18": [6.7, 2.43, 9.39], "La24": [4.87, 12.51, 3.87], "La26": [11.76, 10.42, 0.88], "La27": [1.66, 5.37, 10.23], "La28": [1.36, 12.17, 10.05], "La30": [7.85, 8.58, 12.32], "La34": [1.42, 2.86, 0.95], "La37": [3.85, 2.39, 6.52], "La38": [5.12, 2.52, 0.89], "La39": [7.2, 12.04, 6.79], "La40": [10.62, 1.95, 11.84], "La41": [4.52, 4.84, 3.74], "O43": [6.28, 4.24, 11.15], "O44": [0.61, 1.43, 11.67], "O52": [8.54, 4.05, 8.38], "O53": [4.85, 3.38, 8.33], "O54": [2.95, 3.68, 11.24], "O58": [2.08, 10.0, 9.04], "O59": [7.01, 2.02, 6.38], "O60": [6.28, 1.0, 2.19], "O63": [1.56, 10.39, 11.83], "O64": [4.55, 10.03, 0.37], "O66": [8.86, 0.77, 4.07], "O67": [4.85, 12.51, 6.23], "O68": [12.53, 8.75, 2.56], "O69": [11.27, 10.1, 8.44], "O70": [3.58, 12.24, 10.82], "O71": [0.67, 5.1, 0.38], "O76": [2.06, 0.51, 7.73], "O77": [4.78, 2.6, 4.32], "O78": [0.99, 4.27, 8.33], "O79": [11.29, 2.27, 8.22], "O80": [6.43, 4.14, 2.51], "O82": [9.14, 13.87, 10.76], "O85": [5.44, 1.5, 11.17], "O88": [8.22, 9.94, 10.38], "O90": [7.26, 9.42, 2.24], "O91": [10.35, 12.32, 1.59], "O92": [10.28, 8.52, -0.02], "O94": [2.42, 6.81, 7.45], "O96": [3.18, 1.34, 1.77], "O97": [11.52, 12.16, 11.03], "O98": [7.04, 12.46, 9.09], "O99": [9.57, 12.5, 7.48], "O101": [3.53, 10.7, 3.14], "O103": [11.95, 6.86, 10.07], "Ni105": [3.43, 1.88, 10.79]}}]}